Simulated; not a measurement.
{"formula": "Zr2InN", "space_group": "P6_3/mmc", "property": "shifts of the vibrations at Γ with pressure", "method": {"name": "harmonic modes at Γ, from force constants by perturbation theory in r²SCAN, in cells with 2% less and more volume, with the shape and atoms relaxed", "program": "The DFT code, with our own scripts for the modes and their slopes", "known_error": "In our only test on a metal, Sb, the slope was nearly twice the measured one, while in 14 insulators without moments, half of 62 measured slopes, all under 10 cm⁻¹ per GPa, were met within 0.4."}, "notes": ["A Grüneisen parameter is −d ln ν/d ln V, and a slope is that times the frequency over the bulk modulus, both at zero pressure and 0 K.", "In our tests, two codes' Grüneisen parameters differed by up to 0.15 for lines above 170 cm⁻¹, and mostly by up to 0.4 for those from 90 to 150, and none under 90 was compared. For a line near 90 cm⁻¹ that pressure softens fast, they were −5.9 and −4.4.", "The k-points can move a metal's low modes far: in our tests a denser mesh raised one by half in one metal, and made a large imaginary one real in another."], "caution": "Some of these results are doubtful; see the notes after them.", "values": {"highest_mode_slope_cm-1_per_GPa": 4.9, "highest_mode_gruneisen_parameter": 1.38, "least_gruneisen_parameter_of_modes_from_50_cm-1": 1.38, "modes": [{"frequency_cm-1": 66, "symmetry": "E2g", "allowed_in": "Raman", "gruneisen_parameter": 2.0, "slope_cm-1_per_GPa": 0.9, "kinetic_energy_and_motion": "In 97%"}, {"frequency_cm-1": 87, "symmetry": "E1u", "allowed_in": "infrared", "gruneisen_parameter": 2.2, "slope_cm-1_per_GPa": 1.3, "kinetic_energy_and_motion": "In 63%, Zr 35%"}, {"frequency_cm-1": 143, "symmetry": "E2g", "allowed_in": "Raman", "gruneisen_parameter": 1.6, "slope_cm-1_per_GPa": 1.6, "kinetic_energy_and_motion": "Zr 97%"}, {"frequency_cm-1": 146, "symmetry": "E1g", "allowed_in": "Raman", "gruneisen_parameter": 1.6, "slope_cm-1_per_GPa": 1.6, "kinetic_energy_and_motion": "Zr 100%"}, {"frequency_cm-1": 186, "symmetry": "A2u", "allowed_in": "infrared", "gruneisen_parameter": 2.17, "slope_cm-1_per_GPa": 2.8, "kinetic_energy_and_motion": "In 63%, Zr 34%"}, {"frequency_cm-1": 250, "symmetry": "A1g", "allowed_in": "Raman", "gruneisen_parameter": 1.6, "slope_cm-1_per_GPa": 2.8, "kinetic_energy_and_motion": "Zr 100%"}, {"frequency_cm-1": 423, "symmetry": "A2u", "allowed_in": "infrared", "gruneisen_parameter": 1.54, "slope_cm-1_per_GPa": 4.6, "kinetic_energy_and_motion": "N 93%; stretches Zr–N"}, {"frequency_cm-1": 426, "symmetry": "B2u", "allowed_in": "neither Raman nor infrared", "gruneisen_parameter": 1.74, "slope_cm-1_per_GPa": 5.2, "kinetic_energy_and_motion": "N 93%; stretches Zr–N"}, {"frequency_cm-1": 506, "symmetry": "E2u", "allowed_in": "neither Raman nor infrared", "gruneisen_parameter": 1.39, "slope_cm-1_per_GPa": 5.0, "kinetic_energy_and_motion": "N 94%; stretches Zr–N"}, {"frequency_cm-1": 508, "symmetry": "E1u", "allowed_in": "infrared", "gruneisen_parameter": 1.38, "slope_cm-1_per_GPa": 4.9, "kinetic_energy_and_motion": "N 93%; stretches Zr–N"}], "other_modes_as_cm-1_and_gruneisen_parameter": [[67, 1.6], [115, 2.1], [125, 2.0], [249, 2.09]], "bulk_modulus_GPa": 142, "percent_change_of_axes_for_1_percent_of_volume": {"a": 0.34, "c": 0.32}}, "structure": {"cell": {"a": 3.29, "c": 14.915}, "sites": [["Zr", "4f", "1/3", "2/3", 0.5839], ["In", "2c", "1/3", "2/3", 0.25], ["N", "2a", 0, 0, 0]], "relaxed_in": "r²SCAN", "starting_structure": "a calculated one from the Materials Project"}, "ground_state": {"method": "r²SCAN", "program": "dft", "energy_above_hull_meV_per_atom": 0, "magnetic_order": "none"}, "notes_on_the_results": {"notes": ["If it's really a metal, free electrons largely hide the infrared lines.", "A separate calculation of its harmonic spectrum, by frozen waves, found no imaginary mode at its own wavevectors."]}, "run_times": {"this_property": ["r²SCAN relaxation in a fixed cell, 5 runs (8 atoms, 900 k-points): from 4 s (1 step) to 24 s (3 steps) on 16 vCPUs, summing to 62 s.", "r²SCAN DFPT Γ-point phonons with their ground state, 3 runs (8 atoms, 900 k-points): 3.6 to 5.9 min each on 16 vCPUs, summing to 14 min.", "Together these used 4.1 vCPU-hours."]}}